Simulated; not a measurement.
{"formula": "IrGe", "space_group": "Pnma", "property": "relaxed structure and ground state", "method": {"name": "PBE", "program": "dft", "in_general": "The crystal is relaxed with density functional theory in a plane-wave PAW code, using PBE, a GGA functional, with spin. DFT starts from a learned potential's guess (PET-MAD or PET-OMat) where that lies near the starting structure, and from the starting structure too where the guess goes far. A few collinear magnetic orders are tried wherever a moment survives, and the relaxation keeps the starting symmetry unless such an order lowers it. All this is at 0 K, for perfectly ordered crystals, without zero-point energy, spin–orbit coupling, a Hubbard U or long-range dispersion forces."}, "structure": {"cell": {"a": 5.607, "b": 3.606, "c": 6.337}, "sites": [["Ir", "4c", 0.0025, 0.25, 0.2086], ["Ge", "4c", 0.1932, 0.25, 0.5783]], "relaxed_in": "PBE", "starting_structure": "a measured one from the Crystallography Open Database", "before_relaxation": {"space_group": "Pnma", "cell": {"a": 5.611, "b": 3.49, "c": 6.281}, "sites": [["Ir", "4c", 0.01, 0.25, 0.192], ["Ge", "4c", 0.185, 0.25, 0.59]]}}, "values": {"volume_Å3_per_atom": 16.02, "density_g_per_cm3": 13.73, "formation_energy_eV_per_atom": -0.299, "band_gap_eV": 0.0, "magnetic_order": "none"}, "measured": ["Measured at an unlisted temperature: a = 5.611 Å, b = 3.490 Å and c = 6.281 Å (Wyckoff, Crystal Structures, volume 1, 1963; COD 9008933). The relaxed volume is 4.2% larger. In the measured cell, the relaxed fractional coordinates put every atom within 0.12 Å of its measured place."], "notes_on_the_results": {"notes": ["Relaxed IrGe: space group Pnma, 8 atoms in the primitive cell, 16.02 Å³ per atom, 13.73 g/cm³", "Neighbours: Ir has 6 Ge (3 at 2.51, 1 at 2.58 and 2 at 2.62 Å) and 4 Ir (2 at 2.85 and 2 at 3.20 Å). Ge has 6 Ir (3 at 2.51, 1 at 2.58 and 2 at 2.62 Å) and 2 Ge at 2.99 Å.", "Formation energy: −0.299 eV per atom, from fcc Ir (space group Fm-3m) and Ge (space group Fd-3m).", "Magnetism: no moments. No lower state came from starting with parallel spins.", "Band gap (PBE): none, so it is a metal. The density of states at the Fermi level, averaged over about 0.1 eV, is 0.58 per eV per atom."]}, "run_times": {"this_calculation": ["PBE single point, 5 runs (8 atoms): from 6 s (72 k-points, spin-polarised) to 11 s (700 k-points) on 4 vCPUs (AMD EPYC), summing to 37 s.", "PBE relaxation (8 atoms, 320 k-points, 6 steps): 14 s on 4 vCPUs (AMD EPYC).", "PBE single point with band energies (8 atoms, 360 k-points, bands at 300 k-points): 15 s on 4 vCPUs (AMD EPYC).", "Together these used 4.4 vCPU-minutes."]}}